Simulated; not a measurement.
{"step": "a step that breaks Zn24–O247, O94–H275, O101–Al149, Al147–O218, Al176–O229, Al181–O230, Al185–O248 and F274–H275 and forms Ga9–O104, O70–Al164, O87–Al192, O101–Al186, Al149–O257, Al157–F274, Al161–O218, Al179–O230, Al181–O246, Al185–F274, Al193–O236 and O247–H275, which the search gave in place of Zn–O + HF → Zn–F + H–O", "site": "one of the stack's own Zn–O bonds", "place": "0.2 Å into the amorphous Al₂O₃ from interface 1, amorphous InGaZn₄O₇ under amorphous Al₂O₃", "stack": "amorphous Al₂O₃ on amorphous InGaZn₄O₇", "model": "The clean cell has 273 atoms and is 11.0 × 11.0 Å in the plane. It repeats 14 Å of amorphous InGaZn₄O₇ and 11 Å of amorphous Al₂O₃, with no vacuum. The periodic stack has 14 Å of amorphous InGaZn₄O₇ and 11 Å of amorphous Al₂O₃, with two abrupt interfaces and no hydrogen. Both glasses were melted and quenched together, with walls to keep their cations from mixing, on the learned potential NEP89, and then annealed on the learned potential PET-MAD, while a restraint kept the layers from polarising along the normal. This one was chosen from 10 that r²SCAN relaxed, by their energies, gaps, built-in fields and odd coordinations. r²SCAN aged it by keeping whichever of 490 local disturbances lowered it, and relaxed its atoms and its period at a fixed area. The disorder of so small a cell leaves a built-in field of about 0.6 V/nm in the amorphous Al₂O₃, in r²SCAN. It is one model of many possible local structures.", "method": "Plane-wave PAW DFT in our DFT code, with waves that fade out about a cutoff of 510 eV and end at 561, the one k-point (¼, ¼, ¼) and 0.01 eV of Gaussian smearing. A model of springs sketched routes for this step, with its possible partners and the sides from which they meet. PET-MAD and another learned potential followed those, and proposed 3 routes. The meta-GGA r²SCAN took a single point at each one's top, and relaxed the ends of each, with all atoms free in a fixed lattice. It ran a climbing-image nudged elastic band of five inner images on 1 of them. The screened hybrid HSE06 then relaxed that route's ends and band again. The values in the double range-separated hybrid HISS are single points on HSE06's structures. The values in r²SCAN+rVV10 and the GGA RPBE are single points on r²SCAN's structures. The periodic images of each stage's fitted dipole are removed by this study's own model of layered dielectrics. Every functional's start, top and end were solved with a search for lower electronic states. This is one step at one site of one model, and another mechanism can be lower. The energies have no vibrations, tunnelling or temperature.", "known_errors": "Against 10 measured activation energies of H₂'s reaction with dangling bonds and of the H's loss, with zero-point terms, HSE06 was 0.35 eV off on average (16% of their size). That missed our marks, but beat predicting no change between like cases. The others' mean misses were: HISS 0.36 eV (17%), r²SCAN 0.39 eV (18%). At the Si and Ge of a channel, its barriers counted from H₂ in the gas were on average 0.33 eV too low (21%), and its energies to free an H atom 0.48 eV too high (18%). Some of the measured barriers count from H₂ dissolved in the oxide, which could move that first error by 0.1 eV (6%) either way. Those are all in Si, SiGe, SiC or SiO₂, and no other material's, passivant's or step's energy was checked. In 162 cases drawn at random, a wider search from another seed found a top over 0.1 eV lower in r²SCAN for 11, by up to 1.05 eV (65% of its barrier). In 124 cases, VASP's r²SCAN barrier on the same structures differed by 0.01 eV on average (0.9%).", "notes": ["The path was begun for the named step, so a more direct one between these ends can be much lower.", "In HSE06 and r²SCAN the step between the relaxed ends differs from its name, as O94–H275 also breaks.", "In HSE06 and r²SCAN no part of the molecule ends on the bond's own Zn24.", "In HSE06 and r²SCAN the program warned that an end may lie above its minimum, which would make the barrier from it too low.", "In HSE06 an atom over 5 Å away moves by over 0.4 Å between the ends, so the energies may include a change in the stack itself.", "In HSE06 the path passes a well of at least 0.42 eV, so it is more than one step, and only one of its tops was climbed.", "In HSE06 the path dips at least 0.42 eV under its start on that side of the top, so the barrier from that dip is higher.", "In r²SCAN the path passes a well of at least 0.53 eV, so it is more than one step, and only one of its tops was climbed.", "In r²SCAN the path dips at least 0.36 eV under its start on that side of the top, so the barrier from that dip is higher.", "In r²SCAN another route's end, with the products placed otherwise, lies 0.12 eV under this one's, so the barrier from there is that much higher.", "The two paths differ in whether Al147–O218, Al176–O229, In15–F274, Ga9–O104, O70–Al164, Al157–F274, Al161–O218, Al181–O246 and Al193–O236 change, so some of the functionals' spread may come from that."], "conventions": "The reaction energy is the end's less the start's. Each is this route's own local minimum, with the reactants or the products side by side, and their lowest form can lie well under it. Atoms keep their numbers in the clean stack, but for added ones and the site's own H, which follow those, and z runs across the layers. Each near atom is given in one periodic image, so a bond may cross the cell's edge. An IAO charge is an atom's charge in our DFT code's intrinsic atomic orbitals.", "bonds_in_HSE06": {"broken": ["Zn24–O247", "O94–H275", "O101–Al149", "Al147–O218", "Al176–O229", "Al181–O230", "Al185–O248", "F274–H275"], "formed": ["Ga9–O104", "O70–Al164", "O87–Al192", "O101–Al186", "Al149–O257", "Al157–F274", "Al161–O218", "Al179–O230", "Al181–O246", "Al185–F274", "Al193–O236", "O247–H275"]}, "barrier_eV": {"HSE06": 0.23, "HISS": 0.21, "r²SCAN": 0.24, "r²SCAN+rVV10": 0.25, "RPBE": 0.26}, "reverse_barrier_eV": {"HSE06": 0.9, "HISS": 0.98, "r²SCAN": 0.74, "r²SCAN+rVV10": 0.74, "RPBE": 0.71}, "reaction_energy_eV": {"HSE06": -0.67, "HISS": -0.77, "r²SCAN": -0.5, "r²SCAN+rVV10": -0.49, "RPBE": -0.45}, "eV over the neutral site alone and HF in the gas": {"start": {"HSE06": 0.53, "HISS": 0.44, "r²SCAN": 0.21, "r²SCAN+rVV10": 0.0, "RPBE": 1.17}, "top": {"HSE06": 0.77, "HISS": 0.65, "r²SCAN": 0.46, "r²SCAN+rVV10": 0.25, "RPBE": 1.43}, "end": {"HSE06": -0.13, "HISS": -0.33, "r²SCAN": -0.29, "r²SCAN+rVV10": -0.49, "RPBE": 0.72}}, "agreement_of_the_functionals": {"spread_of_the_barrier": "0.05 eV, or 22% of HSE06's barrier", "all_give_the_reaction_energy_one_sign": true}, "paths": {"HSE06": {"distance_along_it_angstrom": [0.0, 1.31, 2.19, 4.03, 5.6, 6.79, 8.32], "uncorrected_energy_eV": [0.0, -0.14, -0.42, 0.23, -0.22, -0.53, -0.66], "lengths_angstrom": {"Ga9–O104": [2.62, 2.16, 2.09, 2.16, 2.39, 2.43, 2.18], "Zn24–O247": [2.08, 2.11, 2.31, 2.75, 2.47, 2.59, 2.93], "Zn24–F274": [2.95, 3.0, 3.23, 3.34, 3.06, 2.92, 2.83], "O70–Al164": [2.46, 2.4, 2.32, 2.36, 2.32, 2.18, 2.15], "O87–Al192": [2.57, 2.47, 2.42, 2.41, 2.3, 2.08, 2.05], "O94–H275": [1.25, 2.24, 2.44, 3.22, 3.78, 3.91, 4.1], "O101–Al149": [2.17, 2.21, 2.35, 2.41, 2.62, 2.81, 2.9], "O101–Al186": [2.98, 3.03, 2.97, 2.87, 2.38, 1.93, 1.93], "Al147–O218": [1.94, 1.95, 1.97, 1.99, 1.99, 2.03, 2.64], "Al149–O257": [2.32, 2.15, 2.06, 2.04, 2.02, 1.98, 1.91], "Al157–F274": [3.07, 3.15, 3.17, 3.04, 2.88, 2.68, 1.97], "Al161–O218": [2.63, 2.61, 2.53, 2.49, 2.47, 2.43, 2.0], "Al176–O229": [2.06, 2.06, 2.09, 2.12, 2.12, 2.16, 2.64], "Al179–O230": [2.94, 2.91, 2.91, 2.9, 2.86, 2.1, 2.06], "Al181–O230": [1.94, 1.94, 1.95, 1.96, 2.04, 2.95, 3.02], "Al181–O246": [2.64, 2.58, 2.59, 2.64, 2.7, 2.4, 2.25], "Al185–O248": [1.88, 1.9, 2.37, 2.76, 2.9, 3.05, 3.2], "Al185–F274": [2.75, 2.52, 1.81, 1.72, 1.74, 1.74, 1.79], "Al193–O236": [2.43, 2.38, 2.33, 2.32, 2.32, 2.25, 2.08], "O247–H275": [2.52, 1.34, 1.0, 0.97, 0.97, 0.98, 0.98], "F274–H275": [1.07, 1.03, 1.45, 2.64, 3.53, 3.55, 3.27]}}, "r²SCAN": {"distance_along_it_angstrom": [0.0, 1.04, 1.93, 2.94, 4.11, 5.75, 7.0], "uncorrected_energy_eV": [0.0, 0.18, -0.36, -0.07, 0.24, -0.21, -0.5], "lengths_angstrom": {"In15–F274": [2.4, 2.49, 2.45, 2.75, 2.75, 2.72, 2.84], "Zn24–O247": [2.07, 2.07, 2.23, 2.49, 2.75, 2.45, 2.61], "Zn24–F274": [2.94, 2.98, 3.08, 3.37, 3.32, 3.04, 2.9], "O87–Al192": [2.56, 2.45, 2.41, 2.4, 2.37, 2.23, 2.05], "O94–H275": [1.18, 1.87, 2.42, 2.66, 3.23, 3.77, 3.89], "O101–Al149": [2.18, 2.22, 2.29, 2.4, 2.44, 2.7, 2.83], "O101–Al186": [2.98, 3.04, 3.03, 2.94, 2.87, 2.27, 1.92], "Al149–O257": [2.36, 2.19, 2.11, 2.06, 2.05, 2.02, 1.99], "Al179–O230": [2.93, 2.9, 2.9, 2.89, 2.9, 2.84, 2.05], "Al181–O230": [1.94, 1.94, 1.95, 1.96, 1.97, 2.07, 3.01], "Al185–O248": [1.88, 1.88, 2.07, 2.49, 2.72, 2.88, 3.04], "Al185–F274": [2.79, 2.58, 2.04, 1.77, 1.74, 1.75, 1.75], "O247–H275": [2.54, 1.72, 1.02, 0.99, 0.97, 0.97, 0.98], "F274–H275": [1.15, 0.96, 1.4, 1.73, 2.67, 3.56, 3.59]}}}, "hydrogen's_vibrations_in_r²SCAN": {"moving_atoms_with_all_others_held": ["H275"], "harmonic_modes_per_cm": {"start": [1176, 1263, 1360], "top": ["256i", 1269, 3428], "end": [803, 1108, 3293]}, "zero_point_energy_to_add_eV": {"barrier": {"H": 0.056, "D": 0.039}, "reverse_barrier": {"H": -0.031, "D": -0.022}, "reaction_energy": {"H": 0.087, "D": 0.062}}}, "rates": {"about": "Estimates as (kT/h) exp(−barrier/kT), with any zero-point term above, and with no entropy or tunnelling. They are for atoms that already lie as at that end, so the supply of a reactant isn't in them. A barrier under 0.15 eV has none, nor has a path with no top between its ends, or an end that is held or that lies over a dip. The isotope ratio is from the harmonic partition functions of the modes above. An error of 0.1 eV is a factor of 18 at 125 °C, and of 6 at 400 °C.", "reverse at 125 °C": {"log10_per_second": {"HSE06": 1.9, "HISS": 0.9, "r²SCAN": 3.9, "r²SCAN+rVV10": 3.9, "RPBE": 4.3}, "spread_in_decades": 3.4, "rate_over_that_with_D_for_every_moving_H": 1.4}, "reverse at 400 °C": {"log10_per_second": {"HSE06": 6.6, "HISS": 6.0, "r²SCAN": 7.8, "r²SCAN+rVV10": 7.8, "RPBE": 8.1}, "spread_in_decades": 2.1, "rate_over_that_with_D_for_every_moving_H": 1.4}}, "electrons_in_HSE06": {"gap of amorphous InGaZn₄O₇, eV": 2.47, "start": {"iao_charges": {"F274": -0.51, "H275": 0.4, "Zn24": 1.56, "O247": -0.95}}, "top": {"iao_charges": {"F274": -0.59, "H275": 0.37, "Zn24": 1.52, "O247": -0.74}}, "end": {"iao_charges": {"F274": -0.53, "H275": 0.4, "Zn24": 1.55, "O247": -0.75}}}, "ends_in_HSE06": {"start": [{"atom": "F274", "bonds_angstrom": {"H275": 1.069}}, {"atom": "H275", "bonds_angstrom": {"F274": 1.069, "O94": 1.251}, "bond_angles_degrees": [177.0]}, {"atom": "Zn24", "bonds_angstrom": {"O203": 1.944, "O247": 2.076, "O255": 2.108, "O104": 2.156, "O237": 2.18, "O273": 2.211}}, {"atom": "O247", "bonds_angstrom": {"Al157": 1.701, "Ga9": 1.792, "Zn24": 2.076}, "bond_angles_degrees": [89.3, 121.3, 141.1]}], "end": [{"atom": "F274", "bonds_angstrom": {"Al185": 1.792, "Al157": 1.973}, "bond_angles_degrees": [128.3]}, {"atom": "H275", "bonds_angstrom": {"O247": 0.981}}, {"atom": "Zn24", "bonds_angstrom": {"O203": 1.931, "O255": 2.01, "O237": 2.074, "O273": 2.093, "O104": 2.105}}, {"atom": "O247", "bonds_angstrom": {"H275": 0.981, "Al157": 1.824, "Ga9": 1.843}, "bond_angles_degrees": [107.0, 114.9, 134.5]}]}, "near_atoms_in_HSE06_angstrom": {"start": {"H275": [0.48, -2.11, -1.13], "O247": [-0.91, -0.21, -0.23], "Al157": [-0.64, -1.53, 0.81], "Zn24": [0.61, 1.13, -0.69], "O203": [2.25, 0.08, -0.68], "O273": [0.63, 1.61, 1.47], "Ga9": [-1.71, 0.2, -1.78], "O104": [-1.14, 2.35, -0.39], "O137": [0.01, -1.09, 2.29], "F274": [0.57, -1.51, -2.01], "Al186": [-1.08, 2.21, 1.32], "Al179": [0.73, 0.37, 2.74], "O237": [-0.22, 0.98, -2.7], "Al185": [3.23, -1.07, -1.49], "O94": [0.32, -2.81, -0.11], "O230": [-2.04, 1.3, 2.41], "O265": [-2.23, -2.2, 1.17], "O258": [-2.18, -1.32, -2.65], "O255": [1.85, 2.83, -0.58], "Zn34": [3.41, 1.63, -0.77], "In15": [1.27, 0.0, -3.81], "O115": [-4.12, 0.24, 0.97], "Al163": [1.94, -3.65, 0.1], "Al188": [-3.83, -1.47, 1.18], "Zn48": [-0.97, -4.11, -1.18], "Zn63": [-1.06, -2.66, -3.48], "O197": [2.84, -1.27, -3.19], "O101": [0.96, 4.37, 1.22], "Al181": [-3.92, 0.93, 2.68], "O96": [0.25, -3.9, -2.8], "O202": [0.3, -1.7, -4.64], "O248": [4.76, 0.01, -1.69], "O257": [2.22, -4.1, 1.74], "Al161": [1.01, -3.95, 3.01], "Al192": [-0.65, 5.08, 1.28], "O246": [-4.2, -1.68, 2.92], "Al176": [1.61, 2.54, 4.71], "Al164": [-3.33, 3.74, 2.75], "O87": [-2.94, -4.77, 1.03], "Al149": [2.58, 4.79, 2.62], "O218": [-0.18, -4.23, 5.33], "O70": [-5.13, 4.75, 1.41], "O229": [2.65, 3.92, 5.81], "O236": [1.25, 2.13, 7.2], "Al147": [1.11, 5.32, 5.5], "Al193": [3.38, 0.97, 7.03]}, "top, those over 0.1 Å from the start": {"H275": [0.0, 0.0, 0.0], "O247": [-0.83, -0.45, -0.23], "Al157": [-0.62, -1.81, 0.86], "Zn24": [0.82, 1.55, -1.17], "O203": [2.07, 0.16, -0.64], "Ga9": [-1.66, 0.38, -1.72], "O104": [-1.17, 2.1, -0.51], "F274": [0.84, -1.73, -1.81], "Al185": [2.47, -1.31, -1.44], "O94": [0.2, -3.21, 0.18], "O265": [-2.27, -2.26, 1.24], "O258": [-2.08, -1.19, -2.58], "O255": [2.01, 2.92, -0.63], "Zn34": [3.52, 1.45, -0.66], "In15": [1.31, 0.02, -3.94], "Al163": [1.87, -3.81, 0.2], "Zn63": [-1.02, -2.59, -3.38], "O101": [0.85, 4.31, 1.1], "O248": [4.79, 0.18, -1.61], "O257": [2.21, -4.31, 1.84], "Al161": [0.94, -4.06, 3.09], "Al192": [-0.76, 5.08, 1.19]}, "end, those over 0.1 Å from the start": {"H275": [-1.61, 0.26, 0.7], "O247": [-1.48, -0.34, -0.06], "Al157": [-0.6, -1.81, 0.56], "Zn24": [0.85, 1.27, -0.81], "O203": [2.34, 0.1, -0.5], "O273": [0.89, 1.57, 1.27], "Ga9": [-1.66, 0.45, -1.72], "O104": [-1.04, 2.17, -0.52], "O137": [0.17, -1.2, 1.92], "F274": [0.49, -1.53, -1.06], "Al186": [-0.7, 2.52, 1.22], "Al179": [0.5, 0.36, 2.5], "O237": [-0.07, 0.98, -2.64], "Al185": [2.27, -1.43, -1.2], "O94": [0.02, -3.47, 0.23], "O230": [-1.34, 1.25, 2.27], "O258": [-2.06, -1.1, -2.64], "O255": [2.03, 2.89, -0.68], "Zn34": [3.58, 1.52, -0.82], "In15": [1.31, 0.03, -3.91], "Al163": [1.72, -4.0, 0.32], "Zn48": [-1.04, -4.13, -1.26], "O197": [2.46, -1.41, -2.91], "O101": [0.47, 4.05, 1.02], "Al181": [-4.29, 0.74, 2.7], "O248": [4.92, 0.29, -1.71], "O257": [2.02, -4.5, 1.95], "Al161": [0.75, -4.17, 3.33], "Al192": [-1.05, 5.17, 1.06], "O246": [-4.33, -1.5, 2.86], "Al176": [1.56, 2.3, 4.45], "Al164": [-3.46, 3.72, 2.62], "O87": [-2.83, -4.82, 0.91], "Al149": [2.65, 4.88, 2.73], "O218": [-0.28, -4.07, 5.05], "O70": [-4.98, 4.72, 1.46], "O229": [2.88, 3.96, 6.03], "O236": [1.41, 2.02, 7.33], "Al147": [1.44, 5.02, 5.64], "Al193": [3.21, 1.03, 7.06]}}, "run_times": ["r²SCAN relaxation in our DFT code (273 atoms): 41 s on 16 vCPUs (AMD EPYC).", "r²SCAN single point with a search for lower states in our DFT code, 4 runs (273 to 275 atoms): 156 to 223 s each on 16 vCPUs (AMD EPYC, Intel Xeon).", "sketches of the reaction's routes from a model of springs: 6 s on 2 vCPUs (AMD EPYC).", "searches for saddles and their ends with a learned potential, and not DFT (275 atoms): 59 s on one shared H100.", "r²SCAN single point in our DFT code, 3 runs (275 atoms): 47 to 67 s each on 16 vCPUs (AMD EPYC, Intel Xeon).", "r²SCAN relaxation of a reaction's end in our DFT code, 8 runs (275 atoms): 131 to 269 s each on 16 vCPUs (AMD EPYC, Intel Xeon).", "search of the reaction's routes with the learned potential PET-MAD (275 atoms): 983 s on 16 vCPUs (AMD EPYC).", "r²SCAN elastic band in our DFT code (275 atoms): 814 s on 16 vCPUs (AMD EPYC).", "HSE06 relaxation in our DFT code (273 atoms): 400 s on 16 vCPUs (AMD EPYC).", "HSE06 single point with a search for lower states in our DFT code (273 atoms): 607 s on 32 vCPUs (AMD EPYC).", "HSE06 relaxation of a reaction's end in our DFT code, 2 runs (275 atoms): 20 to 26 s each on one H200.", "HSE06 elastic band in our DFT code (275 atoms): 131 s on one H200.", "HSE06 single point with a search for lower states in our DFT code, 3 runs (275 atoms): 36 to 40 s each on one H200.", "HISS single point with a search for lower states in our DFT code, 3 runs (275 atoms): 58 to 88 s each on one H200.", "HISS single point with a search for lower states in our DFT code (273 atoms): 625 s on 32 vCPUs (AMD EPYC).", "RPBE single point with a search for lower states in our DFT code, 4 runs (273 to 275 atoms): 134 to 304 s each on 16 vCPUs (AMD EPYC, Intel Xeon).", "r²SCAN+rVV10 single point with a search for lower states in our DFT code, 4 runs (273 to 275 atoms): 198 to 244 s each on 16 vCPUs (AMD EPYC, Intel Xeon).", "r²SCAN displacements of hydrogen in our DFT code, 3 runs (275 atoms): 211 to 680 s each on 16 vCPUs (AMD EPYC, Intel Xeon)."]}